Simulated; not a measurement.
{"formula": "Hf2Au", "space_group": "I4/mmm", "property": "relaxed structure and ground state", "method": {"name": "r²SCAN+D3", "program": "dft", "in_general": "The crystal is relaxed with density functional theory in a plane-wave PAW code, using r²SCAN+D3, with spin. That is r²SCAN, a meta-GGA functional, with the D3(BJ) correction for dispersion forces. DFT starts from a learned potential's guess (PET-MAD or PET-OMat) where that lies near the starting structure, and from the starting structure too where the guess goes far. A few collinear magnetic orders are tried wherever a moment survives, and the relaxation keeps the starting symmetry unless such an order lowers it. All this is at 0 K, for perfectly ordered crystals, without zero-point energy, spin–orbit coupling or a Hubbard U. D3 adds an attraction between pairs of atoms, whose strength goes by their elements and their numbers of neighbours. It is used with Becke–Johnson damping and without its three-body term. D4 has one, but its pair terms differ too, since they depend on charges and have other fitted numbers. In the binding between layers, chains or molecules, that difference outweighed the triples in about half of 38 crystals that we compared. For some elements the pairs' strength can change abruptly with the number of neighbours, which put steps of up to 75 meV per atom in the energies of their measured crystals as we scaled the cells. Such steps turned up with Cr, Mn, Fe, Co, Ni, Ge, Mo, Tc, Ru, Pd, In, Sn, W, Re, Tl and Pb, though seldom with some of them."}, "structure": {"cell": {"a": 3.213, "c": 11.635}, "sites": [["Hf", "4e", 0, 0, 0.338], ["Au", "2a", 0, 0, 0]], "relaxed_in": "r²SCAN+D3", "starting_structure": "a measured one from the Crystallography Open Database", "before_relaxation": {"space_group": "I4/mmm", "cell": {"a": 3.231, "c": 11.606}, "sites": [["Hf", "4e", 0, 0, 0.34], ["Au", "2a", 0, 0, 0]]}}, "values": {"volume_Å3_per_atom": 20.02, "density_g_per_cm3": 15.32, "formation_energy_eV_per_atom": -0.463, "band_gap_eV": 0.0, "magnetic_order": "none"}, "measured": ["Measured at an unlisted temperature: a = 3.231 Å and c = 11.606 Å (Transactions of the Metallurgical Society of AIME 224, 195, 1962; COD 1510176). The relaxed volume is 0.9% smaller. In the measured cell, the relaxed fractional coordinates put every atom within 0.03 Å of its measured place."], "notes_on_the_results": {"notes": ["Relaxed Hf₂Au: space group I4/mmm, 3 atoms in the primitive cell, 20.02 Å³ per atom, 15.32 g/cm³", "Neighbours: Hf has 4 Au at 2.95 Å and 9 Hf (4 at 3.06, 4 at 3.21 and 1 at 3.77 Å). Au has 8 Hf at 2.95 Å and 4 Au at 3.21 Å [cuboctahedron].", "Formation energy: −0.463 eV per atom, from hcp Hf (space group P6_3/mmc) and fcc Au (space group Fm-3m).", "Magnetism: no moments. No lower state came from starting with parallel spins.", "Band gap (r²SCAN+D3): none, so it is a metal. The density of states at the Fermi level, averaged over about 0.1 eV, is 0.28 per eV per atom."]}, "run_times": {"this_calculation": ["r²SCAN+D3 single point, 4 runs (3 atoms): from 4 s (512 k-points, light settings) to 7 s (512 k-points, spin-polarised, light settings) on 4 vCPUs (AMD EPYC), summing to 23 s.", "r²SCAN+D3 relaxation (3 atoms, 800 k-points, 6 steps): 8 s on 4 vCPUs (AMD EPYC).", "r²SCAN+D3 relaxation (3 atoms, 3,888 k-points, 4 steps): 6 s on 16 vCPUs (AMD EPYC).", "r²SCAN+D3 single point with band energies (3 atoms, 800 k-points, bands at 278 k-points): 10 s on 4 vCPUs (AMD EPYC).", "s-dftd3, D3 dispersion energies at several volumes (3 atoms): 1 s on 4 vCPUs (Intel Xeon).", "Together these used 4.4 vCPU-minutes."]}}